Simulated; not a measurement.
{"fragment": "cyclo[CH(SiH)CHCHCHCH]", "formula": "SiC5H6", "face": "CoSi(100)", "about": "Part of a network of reactions for the thermal atomic layer deposition of CoSi on itself. The slab was cut from the crystal at rev-vdW-DF2's lattice (a = 4.419 Å), and is 7.5 Å thick, with its lowest 50% of atoms held and Co and Si outermost. In rev-vdW-DF2 it had the lowest surface energy, by only 1 to 3%, of 29 endings of 6 low-index faces that aren't polar, each in its smallest cell, at chemical potentials midway between those of the film's equilibria with its two neighbouring solids. In rev-vdW-DF2's tests of this slab with Cl, CO and an adatom, a finer k-mesh than the energies' moved an energy of adsorption by up to 0.008 eV (0.5%), a wider cell (where the site was the same) by 0.005 eV (0.3%), and more held layers by 0.01 eV (0.7%), where the percentages are of those energies' mean size. The clean slab has no moment in rev-vdW-DF2, but r²SCAN+rVV10 has a magnetic state that is 20 meV an atom lower, which isn't used.", "method": "Plane-wave PAW DFT. rev-vdW-DF2 made the structures and vibrations, from starts that learned potentials proposed, and r²SCAN+rVV10, optB88-vdW and RPBE are single points on those structures. optB88-vdW is close kin to rev-vdW-DF2, so their agreement shows little, and RPBE has no dispersion, so it binds large fragments too weakly. A star marks what is adsorbed. Each fragment is alone in its cell on a clean face, where a film that grows is crowded and rough. Energies are electronic, with no zero-point energy unless they say so. The slab is Co48Si48, with its lowest 48 atoms held, in a cell of 1.17 nm² by 25 Å, with a dipole correction. Its k-mesh is 2×2 shifted for structures and 3×3 for energies, which are extrapolated from a Gaussian smearing of 0.2 eV. Each energy had a search for lower electronic states. rev-vdW-DF2's also tested for a magnet, and the other methods have spin only where it found one. Free molecules and solids were relaxed in rev-vdW-DF2 too, in cells and meshes of their own, and each method has one cutoff for them and the slab. Atoms count as bonded within 1.22 times the sum of their covalent radii plus 0.1 Å, and hollows of different stacking aren't told apart. Wavenumbers are with the slab held still, so by the reduced mass the stretch of a bond to one of its atoms is too low, by up to about half where that atom is much the lighter.", "search": "The learned potential PET-MAD relaxed 112 starts, which were made by docking it at random sites. It then tried 96 changes to the lowest. Another learned potential relaxed 144 more starts. DFT relaxed 5 of the proposed structures.", "known_errors": ["Against 9 binding energies of H, O and small molecules on Ru, Rh and Ir, derived from measurements, the mean absolute error was 0.33 eV (29% of the mean size) in rev-vdW-DF2, 0.49 (43%) in r²SCAN+rVV10, 0.33 (29%) in optB88-vdW and 0.29 (25%) in RPBE. In rev-vdW-DF2, all of them were too strong. RPBE's error is mostly that of NH₃ and two alkanes, which it binds too weakly or not at all. In rev-vdW-DF2, 7 differences between them of over 0.2 eV (0.61 on average) were 25% off, and 100% had the right sign. So rev-vdW-DF2 missed our pass mark (0.2 eV and 25%, with differences under 50% off and 85% right in sign). Trends between faces are barely tested. No measured case had a halogen, a precursor or a large ligand, or was on Mo or a compound.", "A random 75 early fragments were searched again, about three times as hard and from another seed. In rev-vdW-DF2 that found a state over 0.1 eV lower (3% of a mean formation energy) in 6 of them, by at most 0.8 eV. The larger ones among them had had about 50 to 65 starts on PET-MAD, where later ones have 112."], "first_starts_that_became_something_else_on_PET-MAD": {"[CH]1[CH][CH]2[SiH][CH]2[CH]1*": 22, "(Cp)* + SiH*": 5, "cyclo[CH(Si)CHCHCHCH]* + H*": 2, "cyclo[C(SiH)CHCHCHCH]* + H*": 2, "others": 3}, "formation_energy_eV": {"reaction": "SiH4(g) + 5 CH4(g) → cyclo[CH(SiH)CHCHCHCH]* + 9 H2(g)", "rev-vdW-DF2": 3.93, "r²SCAN+rVV10": 4.45, "optB88-vdW": 4.2, "RPBE": 6.06, "range": "2.13 eV, 46% of their mean size (0.52 eV without RPBE)", "signs": "agree"}, "in_rev-vdW-DF2": {"bonded": "Si to 2 Co and 3 Si; H to 1 Co; C to 1 Co (×3); C to 1 Si", "bonds_to_the_slab_Å": {"Si1–Co(s)": [2.29, 2.36], "Si1–Si(s)": [2.44, 2.67, 2.75], "H2–Co(s)": [1.65], "C5–Co(s)": [2.17], "C7–Co(s)": [2.02], "C9–Co(s)": [2.16], "C11–Si(s)": [1.96]}, "own_bonds_Å": {"Si1–H2": 1.71, "Si1–C3": 1.92, "C3–C5": 1.51, "C5–C7": 1.42, "C7–C9": 1.43, "C3–C11": 1.55, "C9–C11": 1.51}, "bader_charge_e": -0.6, "bader_charges_e": {"Si1": 1.11, "C3": -0.58, "C5": -0.12, "C7": -0.1, "C9": -0.13, "C11": -0.53}, "work_function_eV": {"clean": 4.79, "with_it": 4.24}, "d_band_centre_of_the_bonded_atoms_when_clean_eV": -1.15, "largest_move_of_a_slab_atom_Å": 0.33, "poses_and_their_eV_above_it_on_the_structures_mesh": [["Si to 2 Co and 3 Si; H to 1 Co; C to 1 Co (×3); C to 1 Si", 0.0], ["Si to 2 Co and 3 Si; C to 1 Si; C to 1 Co (×3)", 0.09], ["Si to 2 Co and 3 Si; C to 1 Co and 1 Si; C to 1 Co", 0.13], ["Si to 2 Co and 3 Si; H to 1 Co; C to 1 Co (×2)", 0.13]], "structure_Å": "Si1 0.00 0.00 1.21; H2 -1.63 0.37 1.58; C3 0.24 -1.51 2.38; H4 0.20 -1.22 3.44; C5 1.52 -2.26 2.08; H6 2.50 -1.80 2.23; C7 1.29 -3.66 2.20; H8 2.00 -4.42 2.52; C9 -0.10 -3.84 1.92; H10 -0.60 -4.81 2.00; C11 -0.85 -2.54 2.01; H12 -1.73 -2.53 2.66; Co(s) 0.36 -0.80 -0.90; Si(s) -0.62 1.62 -0.82; Si(s) -1.28 -2.18 0.12; Si(s) 1.99 0.91 0.12; Co(s) -2.03 0.06 0.01; Co(s) 1.12 -3.31 0.22"}, "run_times": ["a search for a fragment's poses with the learned potential PET-MAD (108 atoms): 967 s on 16 vCPUs (AMD EPYC).", "relaxations with a learned potential, and not DFT (108 atoms): 26 s on one shared H100.", "rev-vdW-DF2 relaxation of a slab, 6 runs (96 to 108 atoms): 26 to 243 s each on 16 vCPUs (AMD EPYC).", "rev-vdW-DF2 single point on a slab, with a search for lower electronic states, 3 runs (96 to 108 atoms): 18 to 828 s each on 16 vCPUs (AMD EPYC).", "r²SCAN+rVV10 single point on a slab, with a search for lower electronic states, 2 runs (96 to 108 atoms): 173 to 256 s each on 16 vCPUs (AMD EPYC).", "optB88-vdW single point on a slab, with a search for lower electronic states, 2 runs (96 to 108 atoms): 42 to 52 s each on 16 vCPUs (AMD EPYC).", "RPBE single point on a slab, with a search for lower electronic states, 2 runs (96 to 108 atoms): 36 to 62 s each on 16 vCPUs (AMD EPYC).", "rev-vdW-DF2 force constants of an adsorbate by finite differences in the DFT code, 2 runs (108 atoms): 788 to 795 s each on 16 vCPUs (AMD EPYC)."]}